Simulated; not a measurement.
{"formula": "Ba2LaSbO6", "space_group": "R-3", "property": "lattice thermal conductivity", "of": {"temperature_K": 300}, "method": {"name": "the phonons' Boltzmann equation with three-phonon, four-phonon and isotope scattering, and wave-like tunnelling between branches, on forces from r²SCAN", "program": "The DFT code, phono3py 4.13 and FourPhonon 1.3, with our own scripts for the force constants", "known_error": "In our test of r²SCAN near 300 K on 7 crystals with such strongly damped phonons, it was typically a factor of 1.4 from the measured value, and mostly too low."}, "notes": ["The crystal is taken as perfectly ordered, and any mixing of its elements on one kind of site, as in a solid solution, would usually lower the conductivity, and greatly if their masses differ widely.", "The conductivity is a mean over directions, for the perfect lattice as it is at 0 K, whether or not that survives to this temperature.", "The force constants were fitted to the forces in 142 randomly displaced supercells, with Born charges found by perturbation theory with r²SCAN.", "The strongest bonds set the cubic forces' share, which says little of a loosely held atom.", "The carriers' medians are weighted by the heat that each mode carries, and that of the free path needn't be the product of the other two. These medians follow whichever modes still carry the heat, so more scattering can raise them.", "Branches are counted from the lowest at each wavevector.", "The phonons' mesh has 1,215 wavevectors, and a listed mode's share of the heat is that of all its equivalent wavevectors together. The modes nearest Γ also stand for the longer waves that the mesh misses, so their shares, and those of the lowest frequencies, depend on the mesh. The four-phonon rates are sampled at random, so the lifetime and share of a mode that is scattered mostly that way can be far off.", "Tunnelling between branches is in the conductivity, and is left out of the shares of the heat and of the medians.", "The grains' walls are taken to scatter every phonon. The values by axis within one grain have the bulk crystal's tunnelling.", "Wavevectors q are in the reciprocal axes of the conventional cell.", "The values leave out spin–orbit coupling.", "The remaining notes are on the crystal's structure and ground state.", "The gap in r²SCAN is typically 20 to 30% too narrow, by our tests."], "caution": "Some of these results are doubtful; see the notes after them.", "structure": {"cell": {"a": 6.14, "c": 14.852}, "sites": [["Ba", "6c", 0, 0, 0.2517], ["La", "3a", 0, 0, 0], ["Sb", "3b", 0, 0, 0.5], ["O", "18f", 0.031, 0.4669, 0.2441]], "relaxed_in": "r²SCAN", "starting_structure": "a calculated one from the Materials Project"}, "values": {"conductivity_W_per_m_K": 1.2, "conductivity_by_axis_W_per_m_K": {"a": 1.1, "b": 1.1, "c": 1.2}, "isotopically_pure_conductivity_W_per_m_K": 1.2, "conductivity_in_100_nm_grains_W_per_m_K": 1.1, "conductivity_by_axis_within_one_100_nm_grain_W_per_m_K": {"a": 1.1, "b": 1.1, "c": 1.2}, "frequency_below_which_heat_is_carried_in_100_nm_grains_cm-1": {"50%": 126, "90%": 388}, "percent_of_heat_by_the_lowest_three_branches_in_100_nm_grains": 28, "lattice_thermal_diffusivity_mm2_per_s": 0.54, "isochoric_heat_capacity_MJ_per_m3_K": 2.14, "heat_carriers": {"median_free_path_nm": 1.6, "median_speed_km_per_s": 1.8, "median_lifetime_ps": 0.92, "percent_of_heat_capacity_that_carries_half_the_heat": 10}, "frequency_below_which_heat_is_carried_cm-1": {"50%": 125, "90%": 386}, "percent_of_heat_by_frequency_cm-1": {"0 to 100": 40, "100 to 200": 39, "200 to 300": 6, "300 to 400": 6, "400 to 500": 2, "500 to 600": 6, "over 600": 1}, "percent_of_heat_by_branch": {"1": 10, "2": 13, "3": 5, "4": 3, "5": 4, "6": 3, "7 to 30": 62}, "modes_that_carry_the_most_heat": [{"branch": 3, "at": "q = (0, 0, 1/5)", "equivalent_wavevectors": 2, "frequency_cm-1": 24, "speed_km_per_s": 5.2, "lifetime_ps": 5.8, "percent_of_heat": 1.0}, {"branch": 2, "at": "q = (1/9, 0, 0)", "equivalent_wavevectors": 6, "frequency_cm-1": 20, "speed_km_per_s": 2.8, "lifetime_ps": 3.4, "percent_of_heat": 0.9}, {"branch": 2, "at": "q = (0, 1/9, 2/5)", "equivalent_wavevectors": 6, "frequency_cm-1": 30, "speed_km_per_s": 2.6, "lifetime_ps": 4.5, "percent_of_heat": 0.6}, {"branch": 3, "at": "q = (0, 0, 2/5)", "equivalent_wavevectors": 2, "frequency_cm-1": 46, "speed_km_per_s": 4.8, "lifetime_ps": 4.0, "percent_of_heat": 0.6}, {"branch": 2, "at": "q = (1/9, 1/9, 2/5)", "equivalent_wavevectors": 6, "frequency_cm-1": 40, "speed_km_per_s": 2.4, "lifetime_ps": 4.2, "percent_of_heat": 0.4}, {"branch": 2, "at": "q = (0, 1/9, 3/5)", "equivalent_wavevectors": 6, "frequency_cm-1": 41, "speed_km_per_s": 2.5, "lifetime_ps": 3.9, "percent_of_heat": 0.4}, {"branch": 3, "at": "q = (1/9, 0, 1/5)", "equivalent_wavevectors": 6, "frequency_cm-1": 41, "speed_km_per_s": 4.5, "lifetime_ps": 0.82, "percent_of_heat": 0.4}, {"branch": 2, "at": "q = (0, 1/9, 1/5)", "equivalent_wavevectors": 6, "frequency_cm-1": 20, "speed_km_per_s": 2.3, "lifetime_ps": 3.0, "percent_of_heat": 0.4}], "heat_capacity_weighted_anharmonic_linewidth_percent_of_frequency": 5.0, "cubic_forces_at_classical_thermal_displacements_percent_of_harmonic": 15, "four_phonon_percent_of_heat_carrying_phonons_scattering": 29, "tunnelling_percent_of_conductivity": 30}, "ground_state": {"method": "r²SCAN", "program": "dft", "energy_above_hull_meV_per_atom": 0, "magnetic_order": "none"}, "notes_on_the_results": {"notes": ["The conductivity would be 40% higher without four-phonon scattering, and 2% lower in the relaxation-time approximation.", "Tunnelling isn't calculated again for the mean values without four-phonon scattering, with one isotope of each element and in grains, but is held at 0.34 W/(m K).", "By the fitted force constants, the lowest optical mode at Γ is 36 cm⁻¹, with 90% of its kinetic energy on O and 10% on Ba; and the lowest mode of the waves that double the cell, at q = (1/2, 0, 1/2), is 51 cm⁻¹, moving the atoms mostly perpendicular to c, with 60% of its kinetic energy on Ba, 22% on O and 18% on La. Under 40 cm⁻¹ the fit can be off by tens of cm⁻¹, and can hide a weak instability.", "At 300 K its phonons are strongly damped. Heat then also shifts their frequencies, which is left out, and can change the value by a third or more.", "A separate calculation of its harmonic spectrum, by frozen waves, found no imaginary mode at its own wavevectors."]}, "run_times": {"this_property": ["Drawing of randomly displaced supercells: 2 s on 4 vCPUs (AMD EPYC).", "r²SCAN single point, 124 runs: from 9 s (30 atoms, 4 k-points) to 38 s (40 atoms, 2×2×2 k-mesh) on 4 vCPUs (AMD EPYC), summing to 35 min.", "r²SCAN single point, 22 runs (50 atoms): from 8 s to 16 s (both of those: 2×2×2 k-mesh) on 16 vCPUs (AMD EPYC), summing to 4.1 min.", "r²SCAN DFPT permittivity and Born charges with their ground state (10 atoms, 4×4×4 k-mesh, further k-points of its own for the field's response): 11 s on 16 vCPUs (AMD EPYC).", "phono3py and FourPhonon, phonon Boltzmann transport with three-phonon scattering and randomly sampled four-phonon processes, after a fit of force constants to given forces (10 atoms, 1,215 three-phonon q-points): 5.5 min on 16 vCPUs (AMD EPYC).", "Together these used 4.9 vCPU-hours."]}}